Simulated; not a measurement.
{"formula": "Sc2W3O12", "space_group": "Pbcn", "property": "point defect", "of": {"defect": "Mg on Sc's site"}, "method": {"name": "r²SCAN supercell at one k-point, searched from several starting structures in PBEsol, relaxed in VASP, given its energies by single points in our DFT code, corrected for its size, and set against HSE06's band edges", "program": "VASP 6.6.1 for the supercells' structures, with our DFT code for their energies, our DFT code for the band edges and the permittivity, and pydefect 0.10.1 for the correction", "known_error": "Twenty-four acceptors' levels were 0.26 eV from measured ones on average, and mostly too deep, and localised holes were up to 0.8 eV too deep; formation energies were 0.5 eV off for Schottky and Frenkel pairs, nearly all in halides, and a like calculation of neutral oxygen vacancies was 0.8 eV off. All those tests but the oxygen vacancies' had VASP's energies for the supercells, and not our DFT code's. The cells weren't relaxed again in our DFT code, which would usually change the energies only slightly. A capture's relaxation and emission peak are more sensitive to that."}, "notes": ["Charges from +1 to −1 were calculated, in a supercell of 68 atoms whose images lie 9.6 Å apart. There, at one mean-value k-point, away from Γ, VASP relaxed eleven defect structures with PBEsol, and then, with r²SCAN, the best at each charge that the defect held. A relaxation stops, often at its first step in the second functional, once it is predicted to gain under 4 meV more in the first or 8 meV in the second, and that gain is counted. One that runs out of steps may have up to 50 meV left. The size correction (after Kumagai and Oba) uses a static permittivity of 7.2 to 7.7 by axis.", "This Mg has no valence electron left to give once the defect's charge is −1, so at +1 the further holes are on the host's atoms. Only the nearest neighbours are listed, so longer bonds may be left out. In such a compound of W, HSE06's gap may be too wide as well as too narrow, and the levels' depths err with it. The edges' error also passes into the formation energies of charged states, and of those with a shallow or localised carrier.", "The remaining notes are on the crystal's structure and ground state.", "In a wide-gap oxide of Ti, V, Nb, Ta, Mo or W, the gap in r²SCAN is typically 0 to 15% below the measured edge of absorption, by our tests."], "caution": "Some of these results are doubtful; see the notes after them.", "structure": {"cell": {"a": 13.365, "b": 9.621, "c": 9.718}, "sites": [["Sc", "8d", 0.119, 0.2493, 0.0342], ["W", "4c", 0, 0.9755, 0.25], ["W", "8d", 0.1444, 0.3959, 0.3809], ["O", "8d", 0.0275, 0.3216, 0.4247], ["O", "8d", 0.0604, 0.1301, 0.8742], ["O", "8d", 0.0904, 0.0828, 0.1689], ["O", "8d", 0.1397, 0.4219, 0.9081], ["O", "8d", 0.1692, 0.3634, 0.2044], ["O", "8d", 0.2392, 0.3212, 0.4853]], "relaxed_in": "r²SCAN", "starting_structure": "a measured one from the Crystallography Open Database"}, "values": {"host_band_gap_eV": 5.75, "stable_charges": [1, 0, -1], "transition_levels": [{"charges": "+1/0", "above_valence_band_eV": null, "below_conduction_band_eV": null}, {"charges": "0/-1", "above_valence_band_eV": 1.31, "below_conduction_band_eV": 4.44, "kind": "hole localised at the defect"}], "formation_energy_with_fermi_level_at_valence_band_top_eV": {"+1": null, "0": 2.52, "-1": 3.83}, "formation_energy_with_fermi_level_in_mid_gap_eV": 0.95, "growth_for_these_energies": {"favours_the_defect": "most", "chemical_potentials_from_elements_at_0_K_eV": {"Mg": -5.58, "Sc": -8.23}, "in_equilibrium_with": ["O₂ gas at 1000 K and 1 bar", "solid WO₃ from the Materials Project", "solid MgWO₄ from the Materials Project"]}, "unpaired_electrons": {"+1": null, "0": 1, "-1": 0}, "capture_of_a_carrier": {"charge_before": 0, "captures": "electron", "zero_phonon_line_eV": 4.44, "relaxation_energy_eV": 0.96, "mean_phonon_energy_meV": 76, "huang_rhys_factor": 12.6, "classical_barrier_to_nonradiative_capture_eV": 3.17, "emission_peak_if_radiative_eV": 3.48, "emission_width_at_300_K_eV": 0.67}}, "ground_state": {"method": "r²SCAN", "program": "our DFT code", "energy_above_hull_meV_per_atom": 0, "magnetic_order": "none"}, "notes_on_the_results": {"notes": ["Aligned by the mean electrostatic potential, HSE06's valence-band top lies 0.69 eV below r²SCAN's, and its conduction-band bottom 0.50 eV above r²SCAN's, whose gap is 4.56 eV with the supercell's settings. These values leave out spin–orbit coupling, which hardly changes the ground state's gap. Unless it is said below, a deep level stays put while those edges move, so its depth changes by that edge's shift.", "The formation energies and levels are from single points in our DFT code with r²SCAN, at the same k-point, on the structures that VASP relaxed: the perfect cell's and the defect's at charges of +1, 0 and −1, and also as the trapped hole distorts it. The elements' energies are our DFT code's too, as the chemical potentials are. The structures, the spins, the orbitals that decide which states count and the relaxation that follows a capture are VASP's. So are r²SCAN's own gap and band edges above, and the energy by which the perfect crystal traps a carrier, which therefore compares only roughly with the energies here.", "The level (+1/0) isn't settled, since if the localised hole comes out too deep, it comes out too near the valence band. At the level (0/−1) the hole is localised on a single O (one with 1 Mg and 1 W neighbours). Its energy is taken from the orbital that it empties, in the distorted cell with that orbital filled, since r²SCAN would spread it out, and moves with the valence-band top from r²SCAN to HSE06.", "At a charge of −1, it has 6 O at 2.07 to 2.11 Å, where Sc had 6 O at 2.07 to 2.12 Å. At a charge of +1, it has 6 O at 1.97 to 2.24 Å, where Sc had 6 O at 2.07 to 2.12 Å, and lies 0.4 Å off the site, and 3 O atoms have moved 0.7 to 0.9 Å off their sites, and two O have formed a bond of 1.51 Å. At a charge of 0 the defect has the localised hole. 57% of its orbital is on one O, with 20% on another O nearby. The first O's bond to W, of 1.76 Å, lengthens by 0.08 Å, and its bond to Mg, of 2.08 Å, lengthens by 0.07 Å.", "At a charge of 0 the defect can capture an electron from the conduction-band bottom, which frees 4.44 eV. The atoms then move, by 2.8 amu^½ Å in mass-weighted distance, and give 0.96 eV to phonons, so the emission peaks at 3.48 eV. Of that relaxation, 0.34 eV is the correction for the cell's size, mostly for the ions' polarisation beyond it. The motion and its forces are only those within the cell. By the forces that set off that motion, the phonons' mean energy is 76 meV, and so the Huang–Rhys factor is 13. That makes the band 0.63 eV wide at half its height in the cold, and 0.67 eV at 300 K. The two states' parabolas cross 3.2 eV up, which is the classical barrier to capture without light. Any error in HSE06's gap passes into these energies. Stiff modes rule the phonons' mean energy, so the Huang–Rhys factor is a lower bound. The electron is taken from its band's edge, though by this method it first traps itself in this crystal, by 0.54 eV, which would lower the zero-phonon line by as much. In our tests in GaN, this method's emission peaks were 0.15 to 0.9 eV too low.", "By this method a hole also traps itself in the perfect crystal, by 0.59 eV, so no more than the rest of its depth binds it to the defect.", "O₂ is taken as no richer than at 1000 K and 1 bar, and all else is at 0 K. With the Fermi level less than 1.92 eV below the conduction-band bottom its energy is below zero, so it would form until it had pushed the Fermi level back.", "With two or more holes, this defect may have a lower structure than the search found, since two O atoms can then bond, and not every pair was tried. So the values that this is likeliest to change aren't given, and the others are for the structures that were found."]}, "run_times": {"this_property": ["Our DFT code, r²SCAN single point (68 atoms, 8 k-points): 11 s on 16 vCPUs (AMD EPYC).", "Our DFT code, r²SCAN single point, 5 runs (68 atoms, 1 k-point): from 18 s to 67 s (spin-polarised) on 4 vCPUs (Intel Xeon), summing to 2.9 min.", "Our DFT code, HSE06 single point with band energies (68 atoms, 4 k-points, bands at 3 k-points): 7.9 min on 32 vCPUs (Intel Xeon).", "Our DFT code, r²SCAN single point with band energies (68 atoms, 3×3×3 k-mesh, bands at 4 k-points): 22 s on 16 vCPUs (AMD EPYC).", "Our DFT code, r²SCAN single point with band energies (68 atoms, 3×3×3 k-mesh, bands at 11 k-points): 1.9 min on 4 vCPUs (Intel Xeon).", "Our DFT code, r²SCAN DFPT Γ-point phonons, permittivity and Born charges with their ground state (68 atoms, 8 k-points, further k-points of its own for the field's response): 5.4 min on 16 vCPUs (AMD EPYC).", "pydefect, finite-size charge corrections, 21 runs: 2 to 5 s each on 4 vCPUs, summing to 48 s.", "Its runs, timed or not, include those on the perfect crystal, and any on an element, but not those behind its hull of competing phases."]}}